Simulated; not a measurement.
{"formula": "SrRuGa2", "space_group": "R-3m", "property": "electric field gradients and quadrupole couplings", "method": {"name": "r²SCAN", "program": "dft", "known_error": "In our tests on 74 crystals, 83 quadrupole couplings of various elements lay typically 10% from the measured ones, and within 25% four times in five, though small ones can be far off."}, "notes": ["The gradients are for atoms at rest. Vzz is the tensor's principal value of largest size. A coupling is the size of eQVzz/h, for the isotope's tabulated quadrupole moment Q (Stone, IAEA, INDC(NDS)-0833, 2021)."], "caution": "Some of these results are doubtful; see the notes after them.", "values": {"sites": {"Sr": {"Vzz_1e21_V_per_m2": -3.49, "asymmetry": 0.0, "isotope": "87Sr", "quadrupole_coupling_size_MHz": 25.8, "highest_NQR_line_MHz": 4.3}, "Ru": {"Vzz_1e21_V_per_m2": 2.39, "asymmetry": 0.0, "isotope": "101Ru", "quadrupole_coupling_size_MHz": 26.5, "highest_NQR_line_MHz": 7.96}, "Ga": {"Vzz_1e21_V_per_m2": 9.36, "asymmetry": 0.0, "Vzz_axis": "along c", "isotope": "69Ga", "quadrupole_coupling_size_MHz": 38.7, "highest_NQR_line_MHz": 19.4}}}, "structure": {"cell": {"a": 4.252, "c": 16.804}, "sites": [["Sr", "3a", 0, 0, 0], ["Ru", "3b", 0, 0, 0.5], ["Ga", "6c", 0, 0, 0.2021]], "relaxed_in": "r²SCAN", "starting_structure": "a calculated one from the Alexandria database"}, "ground_state": {"method": "r²SCAN", "program": "dft", "energy_above_hull_meV_per_atom": 58, "magnetic_order": "none"}, "notes_on_the_results": {"notes": ["By Löwdin's projections, Ga's p orbital along the axis of Vzz holds 0.69 electrons, and the two across it 0.73 each on average. These counts move charge from anions to cations, so they compare only between sites with like neighbours, and to about 0.03 electron. In our tests an imbalance of under 0.2 electron followed the gradient poorly.", "At Sr and Ru, a coarser mesh of k-points may change the gradient by up to a quarter, or by 0.04 × 10²¹ V/m² where it is small."]}, "run_times": {"this_property": ["r²SCAN single point with electric field gradients, 2 runs (4 atoms): 5 s (5,324 k-points) and 19 s (12,544 k-points) on 16 vCPUs (AMD EPYC).", "r²SCAN single point (4 atoms, 2,560 k-points): 21 s on 4 vCPUs (AMD EPYC).", "Together these used 7.8 vCPU-minutes."]}}